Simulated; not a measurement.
{"formula": "Cr2As", "space_group": "P-62m", "property": "dilute substitutional solute", "of": {"solute": "Mn"}, "method": {"name": "r²SCAN supercell, relaxed in a fixed cell and corrected for its strain", "program": "dft", "known_error": "In pure non-magnetic metals, plain r²SCAN missed 22 measured heats of solution by 0.13 eV on average and up to 0.5, 32 changes of volume by 0.6 Å³ and up to 3.8, with transition metals' the worst, and 18 bindings with a vacancy by 0.07 eV and up to 0.2, and all three heats at saturation were 0.3 to 0.7 eV too high; no compound was checked; no magnet was checked in this functional."}, "notes": ["One atom of Mn took the place of one of Cr or As in a ferrimagnetic supercell of 54 atoms that repeats every 9.9 Å, and the atoms were relaxed in the fixed cell. Each of four unlike sites was calculated.", "An element's sites are numbered in the order in which the structure lists them.", "The remaining notes are on the crystal's structure and ground state.", "A real form can lie above another if it is made at high pressure or temperature. DFT can also misrank two forms, as r²SCAN puts rutile above anatase, and hcp Co above bcc.", "r²SCAN puts the magnetic metals Cr, Fe and Co too low in energy beside many of their compounds, so one that has been made can seem unstable, most of all where that element is among its competing phases.", "r²SCAN can give a metal moments that are too large, or that the real one lacks, and can choose the wrong order.", "r²SCAN's large moments on Cr made several metals' volumes over 5% too large in our tests."], "caution": "The crystal's structure or ground state is in some doubt; see the notes after the results.", "structure": {"cell": {"a": 6.504, "c": 3.744}, "sites": [["Cr", "3f", 0.4007, 0, 0], ["Cr", "3g", 0.7495, 0, 0.5], ["As", "1a", 0, 0, 0], ["As", "2d", "1/3", "2/3", 0.5]], "relaxed_in": "r²SCAN", "starting_structure": "a calculated one from the Materials Project"}, "values": {"replaces": "Cr", "site": ["Cr", "3f", 0.4007, 0, 0], "heat_of_solution_from_its_element_eV": -0.36, "chemical_potential_of_the_replaced_atom_for_that_heat_from_its_element_eV": 0.0, "heat_of_solution_at_saturation_eV": -0.18, "change_of_volume_Å3_per_solute_atom": 0.1, "solute_moment_μB": 4.0}, "ground_state": {"method": "r²SCAN", "program": "dft", "energy_above_hull_meV_per_atom": 89, "magnetic_order": "ferrimagnetic"}, "notes_on_the_results": {"notes": ["Its heat of solution on Cr1 is −0.36 eV, counted from antiferromagnetic δ-Mn (space group Im-3m, lower in r²SCAN than its usual form), so dissolving it gives off heat. By these energies the host lies above a mixture of other phases, and so can't grow in equilibrium. The conditions that those would set stand in for its growth, with a chemical potential, counted from the element at 0 K, of 0.00 eV for Cr. The heat would be −0.13 eV on Cr2, 1.04 eV on As1 and 1.52 eV on As2. At saturation the heat on Cr1 is −0.18 eV, with chemical potentials, counted from the elements at 0 K, of −0.18 eV for Mn and 0.00 eV for Cr, in equilibrium with elemental Cr, solid CrAs from the Materials Project and solid Mn₃As₂ from our own calculations. That heat depends on how stable solid Mn₃As₂ really is, for which only a predicted structure was used. With little or no cost even then, it may dissolve far beyond the dilute limit, or form a compound that isn't listed. The host lies 89 meV per atom above its competing phases of other formulas, and is taken as level with them for the chemical potentials, which is a convention: setting them by the host and some of those phases could move a heat by many times that much.", "With the Mn on Cr1, relaxing moves the nearest atoms: 5 As by 0.01 Å outwards; 6 Cr by under 0.01 Å. The Mn ends 0.06 Å off the site, and as nearest neighbours has 5 As at 2.66 to 2.72 Å and 6 Cr at 2.89 to 2.99 Å. By the cell's stress and the host's bulk modulus, each atom of Mn would hardly change the crystal's volume, by 0.1 Å³. The Mn has a moment of 3.99 μB, along the host's. It changes the crystal's net moment by +0.53 μB.", "On Cr2 the Mn would change the volume by −1.7 Å³, has a moment of 2.98 μB against the host's, and has 4 As at 2.45 to 2.49 Å and 8 Cr at 2.78 to 2.96 Å. On As1 it would change the volume by +0.4 Å³, has a moment of 3.09 μB along the host's, and has 9 Cr at 2.40 to 2.70 Å. On As2 it would change the volume by +4.2 Å³, has a moment of 3.45 μB along the host's, and has 9 Cr at 2.43 to 2.84 Å.", "No site between the atoms was calculated. Each cell was relaxed again after the Mn had been pushed 0.3 Å off its place, so that no symmetry could hold it. That gained no more than 0.02 eV. A lower form may still have been missed. Zero-point motion and the entropy of vibrations are left out.", "The remaining notes are on the crystal's structure and ground state.", "Another structure of this formula, a measured one (COD 9008330) in space group P4/nmm, lies 16 meV per atom below the crystal."]}, "run_times": {"this_property": ["Choice of a supercell: 3 s on 16 vCPUs (AMD EPYC).", "r²SCAN single point, 15 runs (spin-polarised): from 35 s (54 atoms, 3×3×3 k-mesh) to 10 min (54 atoms, 175 k-points) on 16 vCPUs, summing to 47 min.", "r²SCAN relaxation in a fixed cell, 12 runs (54 atoms, 3×3×3 k-mesh, spin-polarised): from 59 s (5 steps) to 5.3 min (6 steps) on 16 vCPUs, summing to 40 min.", "Together these used 23 vCPU-hours.", "Its runs, timed or not, include those on the perfect crystal, but not any shared ones behind its elements' energies and its competing phases."]}}